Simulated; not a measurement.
{"formula": "Sc2Cu2Zn", "space_group": "Immm", "property": "Bader charges", "method": {"name": "r²SCAN, with Bader's analysis of the density", "program": "our DFT code", "known_error": "In our tests on over 100 crystals, our DFT code's and VASP's mean charges of an element differed by 0.01 e in the median, and by about 0.3 e at most, in perchlorates, where our DFT code's match a calculation with all the electrons."}, "notes": ["A Bader charge is not an oxidation state: in a salt it's usually smaller, and in an alloy it also counts how the atoms share the space.", "Our own script averages the atoms' charges, and gives any maximum of the density on a bond between two like atoms of a non-metal or metalloid to those atoms.", "Electrons between the atoms, as in an electride, count as an atom's unless the density has a maximum there."], "caution": "The crystal's structure or ground state is in some doubt; see the notes after the results.", "values": {"mean_charges_e": {"Sc": 1.5, "Cu": -1.14, "Zn": -0.71}, "mean_basin_volumes_Å3": {"Sc": 12.1, "Cu": 19.7, "Zn": 19.6}}, "structure": {"cell": {"a": 4.128, "b": 5.254, "c": 7.689}, "sites": [["Sc", "4i", 0, 0, 0.2962], ["Cu", "4g", 0, 0.2736, 0], ["Zn", "2b", 0, 0.5, 0.5]], "relaxed_in": "r²SCAN", "starting_structure": "a calculated one from the Alexandria database"}, "ground_state": {"method": "r²SCAN", "program": "our DFT code", "energy_above_hull_meV_per_atom": 25, "magnetic_order": "ferromagnetic", "kind_of_order_is_decided_in_this_method": false}, "notes_on_the_results": {"notes": ["The remaining notes are on the crystal's structure and ground state.", "The magnetic order is undecided, since the lowest states are too close to rank with confidence. DFT often gives a metal weak moments that the real one lacks, so this one's may not be real."]}, "run_times": {"this_property": ["Our DFT code, r²SCAN single point with Bader charges (5 atoms, 1,152 k-points, spin-polarised): 87 s on 4 vCPUs (AMD EPYC)."]}}